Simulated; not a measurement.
{"formula": "Ba2In2Se5", "space_group": "Pbca", "property": "the gap and the moments in a hybrid functional", "method": {"name": "a hybrid functional, starting from the crystal as relaxed in r²SCAN+rVV10", "program": "dft", "settings": {"hybrid": "r2SCAN0"}, "run_in": "r²SCAN0", "as_run": ["The DFT code calculated the crystal as relaxed in r²SCAN+rVV10, with no atom moved, in r²SCAN0, which has 25% exact exchange at every range, with the rest of exchange and correlation from r²SCAN."], "in_general": "Bands and any moments are made self-consistent in the hybrid from the ground state's magnetic order, with atoms held and without spin–orbit coupling. The less a crystal screens, the more exact exchange it needs. In our tests against 125 nonmagnetic solids' measured gaps, HSE06 was mostly nearer where PBE0 gave under 5 eV, which averaged 0.5 too wide. PBE0 was nearer above. Beyond 6.5 eV both fell short. The DFT code gives the levels and the moments, and our own scripts find the band edges among them."}, "notes": ["The DFT code calculated the crystal as relaxed in r²SCAN+rVV10, with no atom moved, in r²SCAN0, which has 25% exact exchange at every range, with the rest of exchange and correlation from r²SCAN."], "values": {"band_gap_by_r²SCAN0_in_eV": 3.31}, "structure": {"cell": {"a": 12.254, "b": 13.684, "c": 13.19}, "sites": [["Ba", "8c", 0.0053, 0.1916, 0.0306], ["Ba", "8c", 0.2495, 0.6902, 0.7452], ["In", "8c", 0.0604, 0.5512, 0.1942], ["In", "8c", 0.2285, 0.0272, 0.465], ["Se", "8c", 0.002, 0.7268, 0.2162], ["Se", "8c", 0.0676, 0.5743, 0.8935], ["Se", "8c", 0.0888, 0.0262, 0.8758], ["Se", "8c", 0.2326, 0.0434, 0.146], ["Se", "8c", 0.2419, 0.212, 0.4879]], "relaxed_in": "r²SCAN+rVV10", "starting_structure": "a measured one from the Crystallography Open Database"}, "notes_on_the_results": {"notes": ["Band gap (r²SCAN0): 3.31 eV, direct, at Γ. r²SCAN+rVV10's own gap is 1.91 eV, and direct."]}, "run_times": {"this_calculation": ["r²SCAN0 single point (72 atoms, 2 k-points): 93 s on 32 vCPUs (AMD EPYC)."]}}